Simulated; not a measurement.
{"formula": "Sr(NO3)2", "space_group": "Fdd2", "property": "band gap under pressure", "method": {"name": "r²SCAN, from cells of slightly less and more volume with the shape and atoms relaxed, at 0 K", "program": "dft", "known_error": "In our tests of r²SCAN on nine mostly stiff crystals without moments, the gap's dE/d ln V was on average 1.0 eV from the measured one and its dE/dP 7 meV per GPa, though a soft crystal's error per GPa can be many times that."}, "notes": ["The remaining notes are on the crystal's structure and ground state.", "The gap in r²SCAN is typically 20 to 30% too narrow, by our tests."], "caution": "Some of these results are doubtful; see the notes after them.", "structure": {"cell": {"a": 11.276, "b": 12.289, "c": 6.965}, "sites": [["Sr", "8a", 0, 0, 0], ["N", "16b", 0.0265, 0.215, 0.6307], ["O", "16b", 0.0186, 0.3642, 0.2162], ["O", "16b", 0.0352, 0.1994, 0.1182], ["O", "16b", 0.1235, 0.4601, 0.8096]], "relaxed_in": "r²SCAN", "starting_structure": "a calculated one from the Alexandria database"}, "values": {"gap_slope_with_pressure_meV_per_GPa": -8.0, "gap_slope_with_log_volume_eV": 0.29, "least_direct_gap_slope_with_log_volume_eV": 0.3, "hydrostatic_bulk_modulus_GPa": 35.9}, "measured": ["Measured on Sr(NO3)2 (Pa-3): bulk modulus 33.7 GPa (at 293 K).", "Measured on Sr(NO3)2 (phase not stated): bulk modulus 33.7 GPa (293 K, from single-crystal elastic constants)."], "ground_state": {"method": "r²SCAN", "program": "dft", "energy_above_hull_meV_per_atom": 29, "band_gap_eV": 3.92, "magnetic_order": "none"}, "notes_on_the_results": {"notes": ["With 2% less and more volume (steps of 0.02 in ln V), and the shape and atoms relaxed, the pressure changes by +0.75 and −0.69 GPa, which is a bulk modulus of 35.9 GPa. Each 1% of volume changes a by 0.14%, b by 0.06% and c by 0.80%.", "The r²SCAN gap changes by −5 meV when squeezed and by +7 meV when stretched, so dE/d ln V is 0.29 eV and dE/dP is −8.0 meV per GPa.", "The gap stays direct, so the least direct gap has nearly the same slope.", "Its elastic constants didn't settle whether the structure is mechanically stable, and these results are for it with its symmetry kept.", "A slope of under 1 eV in the volume is within the method's error, so even its sign is unsure.", "The remaining notes are on the crystal's structure and ground state.", "The crystal lies 29 meV per atom above another structure of this formula, a measured one (COD 9011344) in space group Pa-3."]}, "run_times": {"this_property": ["r²SCAN relaxation in a fixed cell, 8 runs (18 atoms, 189 k-points): from 14 s to 61 s (both of those: 3 steps) on 16 vCPUs, summing to 3.5 min.", "r²SCAN single point with band energies, 2 runs (18 atoms, 45 k-points, bands at 53 k-points): 9 s each on 16 vCPUs (Intel Xeon).", "r²SCAN single point with band energies (18 atoms, 45 k-points, bands at 43 k-points): 30 s on 4 vCPUs (Intel Xeon).", "Together these used 64 vCPU-minutes."]}}